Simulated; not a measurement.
{"formula": "RhIrBr6", "space_group": "C2", "property": "electric field gradients and quadrupole couplings", "method": {"name": "r²SCAN+rVV10", "program": "dft", "known_error": "These runs use's own PAW data, which differ from the ground state's."}, "notes": ["The gradients are for atoms at rest. Vzz is the tensor's principal value of largest size. A coupling is the size of eQVzz/h, for the isotope's tabulated quadrupole moment Q (Stone, IAEA, INDC(NDS)-0833, 2021). A site's number counts its element's sites in the structure's order.", "Spin–orbit coupling is left out, which can move the gradients at and beside Ir. In our tests it moved some heavy elements' by next to nothing, and Bi's in Bi₂Se₃ by over half.", "The remaining notes are on the crystal's structure and ground state.", "In our tests on compounds of Rh, Ir, Pd, Pt or Au with oxygen or a halogen, the gap in r²SCAN+rVV10 was typically 30 to 50% narrower than HSE06's, which may itself be too wide."], "structure": {"cell": {"a": 6.321, "b": 10.953, "c": 6.327, "beta": 108.29}, "sites": [["Rh", "2a", 0, 0, 0], ["Ir", "2a", 0, 0.3332, 0], ["Br", "4c", 0.2235, 0.1667, 0.2342], ["Br", "4c", 0.2471, 0.492, 0.2321], ["Br", "4c", 0.2473, 0.8412, 0.2321]], "relaxed_in": "r²SCAN+rVV10", "starting_structure": "a calculated one from the Open Quantum Materials Database"}, "values": {"sites": {"Rh": {"Vzz_1e21_V_per_m2": 1.45, "asymmetry": 0.04}, "Ir": {"Vzz_1e21_V_per_m2": 2.84, "asymmetry": 0.02, "Vzz_axis": "at 55° to its shortest bond (to Br)", "isotope": "191Ir", "quadrupole_coupling_size_MHz": 56.1, "highest_NQR_line_MHz": 28.0}, "Br1": {"Vzz_1e21_V_per_m2": -44.5, "asymmetry": 0.29, "isotope": "79Br", "quadrupole_coupling_size_MHz": 332, "highest_NQR_line_MHz": 168}, "Br2": {"Vzz_1e21_V_per_m2": -45.3, "asymmetry": 0.3, "isotope": "79Br", "quadrupole_coupling_size_MHz": 338, "highest_NQR_line_MHz": 172}, "Br3": {"Vzz_1e21_V_per_m2": -45.3, "asymmetry": 0.29, "isotope": "79Br", "quadrupole_coupling_size_MHz": 338, "highest_NQR_line_MHz": 171}}}, "ground_state": {"method": "r²SCAN+rVV10", "program": "dft", "energy_above_hull_meV_per_atom": 0, "magnetic_order": "none"}, "notes_on_the_results": {"notes": ["By Löwdin's projections in the DFT code, Ir's d orbitals hold 7.80 electrons, and dxy + dx²−y² − (dxz + dyz)/2 − dz² is 0.00, with z along the axis of Vzz. These counts move charge from anions to cations, so they compare only between sites with like neighbours, and to about 0.03 electron. A positive imbalance makes Vzz more positive, but uneven p orbitals, which aren't counted, often outweigh it.", "The gradient at Ir is less sure than the known error says."]}, "run_times": {"this_property": ["r²SCAN+rVV10 single point with electric field gradients (8 atoms, 192 k-points): 33 s on 4 vCPUs (Intel Xeon).", "r²SCAN+rVV10 single point (8 atoms, 192 k-points): 68 s on 4 vCPUs (Intel Xeon).", "Together these used 6.7 vCPU-minutes."]}}